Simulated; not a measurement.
{"what": "the Ga 2p, Al 2p and N 1s XPS lines at a defect", "defect": "a vacancy of N", "place": "5.8 Å into the Al₀.₂₅Ga₀.₇₅N from interface 2, the N face, (000-1), of Al₀.₂₅Ga₀.₇₅N under Si₃N₄", "stack": "Si₃N₄ on the polar faces of Al₀.₂₅Ga₀.₇₅N", "series": ["XPS lines: the N vacancy in a stack of Si₃N₄ on the polar faces of Al₀.₂₅Ga₀.₇₅N, by its depth at interface 2, the N face, (000-1), of Al₀.₂₅Ga₀.₇₅N under Si₃N₄"], "model": "The clean cell has 292 atoms and is 11.5 × 11.5 Å in the plane. It repeats 12 Å of Al₀.₂₅Ga₀.₇₅N and 11 Å of amorphous Si₃N₄, with no vacuum. In the plane the Al₀.₂₅Ga₀.₇₅N has r²SCAN's lattice constant of GaN (a = 3.184 Å). About a quarter of each plane's cations are Al, at random, but its band edges are an ordered alloy's. The film is one small network of about 3.0 g/cm³, which stands in for the glass. 10% of its atoms are H, which its band edges and permittivity leave out. Interface 1 has ten Ga–N and three Al–N bonds to the film. Interface 2 has seven N–Si bonds to the film, with three threefold N atoms left unbonded to it. Both faces' bonding was chosen by counting electrons, to fill every bond and to offset the crystal's polarisation. In r²SCAN the highest filled level, which lies mostly on N in the film, is 0.5 eV over the channel's valence edge. The cell has one twofold N atom, five fourfold N atoms and one fivefold Si atom. The cell has the bonds of a model of Si₃N₄ on the polar faces of GaN. That is one of 48 networks that were annealed by switching bonds under a model of springs, with 21 H atoms on chosen sorts of site. The learned potential PET-MAD relaxed the lowest, and r²SCAN chose among eight for a low energy, a clean gap, a small field in the channel and a usual density. The cell was aged until 47 anneals and pushes with PET-MAD proposed nothing that r²SCAN put 0.01 eV lower. r²SCAN then relaxed its atoms and its period. A real interface has many local structures, and this is only one.", "method": "XPS binding energies by ΔSCF in VASP 6.6.1, with plane waves to 420 eV and PAW potentials, in the screened hybrid HSE06, the meta-GGA r²SCAN and the GGA PBEsol, each self-consistent. A binding energy is the total energy with one core electron taken from one atom, less the ground state's, with the atoms held. The valence electrons relax about the hole. The hole is spherical and has no spin, and the other core electrons are frozen, so there are no multiplets, spin–orbit splittings, satellites or widths. The structures were relaxed beforehand in our DFT code's HSE06. The runs have the one k-point (¼, ¼, ¼). The electron leaves the cell, and the hole's periodic images are removed by this study's own solution of Komsa and Pasquarello's model, with the layers' calculated optical permittivities. That leaves a lone hole at its nearest interface, with the thick layer on each side going on for ever, and with any layer of under 8.5 Å between them as it is. No layer has free carriers. The defect has the lowest form that a search found near its site, from starts that were built by rule or proposed by learned potentials. It's named as it was built, and its bonds show what it became. Only a few of the added and near atoms have a hole. Most near ones were picked for a bond to an added atom or for the largest change of their potential in our DFT code, so they aren't typical. Each charge has the spin that a search for lower electronic states found in our DFT code, and keeps it with the hole. Of the charges that stayed at the defect, those given are up to three that HSE06 has lowest as the Fermi level crosses the gap of Al₀.₂₅Ga₀.₇₅N, with the one at its top, and the neutral one of a bare O vacancy. None under −4 was tried, and those over +4 only for some impurities and added protons. The defect's own images are removed by that model too, with static permittivities, and its cell is lined up with the clean stack at the far atoms. The PAW files are Al_GW, Ga_d, H, N and Si_GW. VASP's warning from BRMIX comes once, as a charged cell's run starts from neutral atoms' densities, and is harmless there. Where mixing didn't settle, a run went on by direct minimisation, and any error from FEXCP is that first try's.", "known_errors": "Against measurements, this study's HSE06 values (r²SCAN's at metals) were off on average by 0.32 eV (28.4%) in 55 shifts of atoms at interfaces or defects (with the right sign in 50 of the 51 of 0.3 eV or more), 0.33 eV (12.1%) in 16 shifts between layers (with the right sign in 16 of the 16 of 0.3 eV or more) and 0.42 eV (42% of a typical shift of 1 eV) in 38 lines counted from another element's or from a metal's Fermi level. Our marks are 25% with nine right signs in ten for each of the first two groups, and 0.5 eV for the third. By those, the first misses. Without GeO₂'s values, whose miss led us to change Ge's PAW file, the first group was 0.29 eV (26.6%) off, and the first misses. 49 more measured values have no calculated one. A measured peak's assignment to a bonding is itself often inferred, and some were measured on another shell, as Ga's and Ge's 3d. Of the shifts in the first two groups, Ga's 6 were 0.39 eV (55%) off, too small. As a test of the frozen core, HSE06's shifts between gas molecules were set against all-electron ΔSCF in PySCF: Ga 2p was, on average over 2 shifts, 0.08 eV (5%) too large; Al 2p was, on average over 2 shifts, 0.15 eV (12%) off; N 1s was, on average over 5 shifts, 0.07 eV (2%) off. In r²SCAN, a cell of twice the area moved six shifts in three clean stacks by up to 0.04 eV (4% of a shift of 1 eV), and a 4 × 4 mesh of k-points by up to 0.01. A shift between two layers includes this model's interface dipole. Its error can only be judged from the band offsets, which have the functional's own error too. In our DFT code's HSE06 its barrier for holes from Al₀.₂₅Ga₀.₇₅N into amorphous Si₃N₄, at its (0001) face, is 0.83 eV (19% of the latter layer's calculated gap) under one laboratory's measurement. Over this study's defects the size checks average 0.02, 0.03 and 0.07 eV at charges 0, ±1 and ±2 (about 9, 3 and 6% of the initial-state changes), though far-reaching forms have none. At ±3 and ±4, where few have one, the correction for the defect's images averages 0.4 eV (25%). No higher charge has one, so those are the least sure. ", "notes": ["An unpaired electron splits the lines of the atoms that it lies on, and the values are of the mean.", "No value is given where a run didn't converge or gave no result. That is so in HSE06 for Ga83 in charge +3.", "No value is given where the hole pulls an empty level under the filled ones, and draws electrons into it, which sudden photoemission need not do. That is so in r²SCAN and PBEsol for Ga83 in charge +3, Al81 in charge +3, Ga83 in charge +2 and Al81 in charge +2.", "No value is given where it wasn't run, as r²SCAN's hole had drawn electrons into an empty level. That is so in HSE06 for Ga83 in charge +2 and Al81 in charge +2."], "conventions": "A shift is positive where the binding energy is higher, and counts from a layer's mean line in the clean stack: Ga 2p, Al 2p and N 1s from that of the Al₀.₂₅Ga₀.₇₅N. A mean line is that of the layer's regular inner atoms, with their mean initial state and the mean screening of up to three of them. A shift's initial-state part is that of the core's Kohn–Sham level in the ground state, and its final-state part is the rest, which comes from how the hole is screened. Each binding energy is calculated as a difference from the same line in a gas, and put on an absolute scale by the measured Al 2p at 79.33 eV in Al(C₅H₇O₂)₃ (as given in Schaaf, Lawrence Berkeley Laboratory preprint LBL-4176, 1975, on an old scale that is probably about 0.2 eV low) and N 1s at 405.56 eV in NH₃ (as given in Huang, J. Chem. Theory Comput., 20, 7990, 2024). A shift uses no measured value. The valence edge of Al₀.₂₅Ga₀.₇₅N is its bulk's, at the layer's middle in the clean stack, in each functional's own bands, and a crystal's includes spin–orbit coupling. Its distance from this cell's last filled level is our DFT code's, with r²SCAN's for PBEsol. A measurement from the Fermi level is higher by that level's height over the edge. An IAO charge is an atom's charge in our DFT code's intrinsic atomic orbitals, in HSE06, without the hole. Atoms keep their numbers in the clean stack. A depth counts from the plane that divides two layers, which an interface's own atoms can lie on either side of. Interface 1 is the metal face, (0001), of Al₀.₂₅Ga₀.₇₅N under Si₃N₄. Interface 2 is the N face, (000-1), of Al₀.₂₅Ga₀.₇₅N under Si₃N₄. Added atoms follow the last. A change is an atom's binding energy with the defect, less its own in the clean stack. Places in Å count from the defect's centre, with z across the layers. A size check is what a cell of twice the area, relaxed again, would add to a line's initial-state part, going by the potential at that atom in our DFT code's HSE06. The values don't include it.", "mean_lines_of_the_clean_stack": [{"line": "Al 2p", "layer": "Al₀.₂₅Ga₀.₇₅N", "inner_atoms": 12, "of_which_a_hole_counts_in_the_mean": 1, "shift_eV": "the zero", "Al 2p binding energy from the valence edge of Al₀.₂₅Ga₀.₇₅N, eV": {"HSE06": 71.43, "r²SCAN": 71.99, "PBEsol": 72.27}, "standard_deviation_of_their_initial_state_shifts_in_PBEsol_eV": 0.06, "slope_of_the_layer's_initial_state_shifts_along_z_in_PBEsol_eV_per_nm": -0.14, "part of the line that is screening by the other layers, in the continuum model, eV": 0.01}, {"line": "Ga 2p", "layer": "Al₀.₂₅Ga₀.₇₅N", "inner_atoms": 33, "of_which_a_hole_counts_in_the_mean": 1, "shift_eV": "the zero", "Ga 2p binding energy from the valence edge of Al₀.₂₅Ga₀.₇₅N, less that of gaseous GaCl₃ from the vacuum, eV": {"HSE06": -11.27, "r²SCAN": -10.68, "PBEsol": -10.37}, "standard_deviation_of_their_initial_state_shifts_in_PBEsol_eV": 0.07, "slope_of_the_layer's_initial_state_shifts_along_z_in_PBEsol_eV_per_nm": -0.14, "part of the line that is screening by the other layers, in the continuum model, eV": 0.01}, {"line": "N 1s", "layer": "Al₀.₂₅Ga₀.₇₅N", "inner_atoms": 45, "of_which_a_hole_counts_in_the_mean": 1, "shift_eV": "the zero", "N 1s binding energy from the valence edge of Al₀.₂₅Ga₀.₇₅N, eV": {"HSE06": 395.01, "r²SCAN": 395.48, "PBEsol": 395.91}, "standard_deviation_of_their_initial_state_shifts_in_PBEsol_eV": 0.23, "slope_of_the_layer's_initial_state_shifts_along_z_in_PBEsol_eV_per_nm": -0.14, "part of the line that is screening by the other layers, in the continuum model, eV": 0.01}, {"line": "N 1s", "layer": "amorphous Si₃N₄", "inner_atoms": 38, "of_which_a_hole_counts_in_the_mean": 3, "shift_eV": {"HSE06": 0.16, "r²SCAN": 0.19, "PBEsol": 0.14}, "N 1s binding energy from the valence edge of Al₀.₂₅Ga₀.₇₅N, eV": {"HSE06": 395.16, "r²SCAN": 395.67, "PBEsol": 396.05}, "standard_deviation_of_their_initial_state_shifts_in_PBEsol_eV": 0.32, "slope_of_the_layer's_initial_state_shifts_along_z_in_PBEsol_eV_per_nm": 0.28, "part of the line that is screening by the other layers, in the continuum model, eV": -0.02}], "the_same_atoms_in_the_clean_stack": [{"atom": "Ga83", "place": "5.8 Å into the Al₀.₂₅Ga₀.₇₅N from interface 1", "bonds_angstrom": {"N65": 1.955, "N71": 1.958, "N68": 1.959, "N98": 1.96}, "iao_charge": 0.84, "Ga 2p shift, eV": {"HSE06": 0.05, "r²SCAN": 0.05, "PBEsol": 0.06}, "parts_of_PBEsol's_shift_eV": {"initial_state": 0.01, "final_state": 0.05}}, {"atom": "Al81", "place": "5.9 Å into the Al₀.₂₅Ga₀.₇₅N from interface 1", "bonds_angstrom": {"N96": 1.89, "N65": 1.899, "N66": 1.907, "N63": 1.914}, "iao_charge": 1.08, "Al 2p shift, eV": {"HSE06": -0.02, "r²SCAN": -0.02, "PBEsol": -0.02}, "parts_of_PBEsol's_shift_eV": {"initial_state": -0.01, "final_state": -0.01}}, {"atom": "N5", "place": "1.0 Å into the Al₀.₂₅Ga₀.₇₅N from interface 2", "bonds_angstrom": {"Al23": 1.795, "Ga21": 1.855, "Ga18": 1.857}, "bond_angles_degrees": [111, 115, 115], "iao_charge": -1.0, "N 1s shift, eV": {"HSE06": -1.18, "r²SCAN": -1.14, "PBEsol": -1.1}, "parts_of_PBEsol's_shift_eV": {"initial_state": -1.18, "final_state": 0.08}}], "with_the_defect": [{"charge": "+3", "net_spin_moment_mu_B": 0, "Fermi levels at which our DFT code's HSE06 has it lowest of the charges that stayed at the defect, in eV over the valence edge of Al₀.₂₅Ga₀.₇₅N where that layer comes nearest, in a gap of 3.72 eV": [0.0, 0.87], "place": "5.8 Å into the Al₀.₂₅Ga₀.₇₅N from interface 2", "new_bonds_angstrom": {"N5–Al50": 1.93}, "atoms_with_a_hole": [{"atom": "Ga83", "which": "2.4 Å from the defect's centre", "place": "5.7 Å into the Al₀.₂₅Ga₀.₇₅N from interface 1", "bonds_angstrom": {"N68": 1.868, "N71": 1.869, "N98": 1.871}, "bond_angles_degrees": [118, 118, 120], "iao_charge": 0.89, "size_check_eV": 0.03}, {"atom": "Al81", "which": "2.4 Å from the defect's centre", "place": "5.7 Å into the Al₀.₂₅Ga₀.₇₅N from interface 1", "bonds_angstrom": {"N96": 1.808, "N66": 1.818, "N63": 1.824}, "bond_angles_degrees": [116, 118, 123], "iao_charge": 1.12, "Al 2p shift, eV": {"HSE06": 1.88}, "change_eV": {"HSE06": 1.9}, "size_check_eV": 0.01}, {"atom": "N5", "which": "4.6 Å from the defect's centre", "place": "1.3 Å into the Al₀.₂₅Ga₀.₇₅N from interface 2", "bonds_angstrom": {"Al23": 1.84, "Ga21": 1.899, "Ga18": 1.911, "Al50": 1.935}, "iao_charge": -1.01, "N 1s shift, eV": {"HSE06": 0.73, "r²SCAN": 0.71, "PBEsol": 0.66}, "parts_of_PBEsol's_shift_eV": {"initial_state": 0.44, "final_state": 0.22}, "change_eV": {"HSE06": 1.92, "r²SCAN": 1.85, "PBEsol": 1.76}, "parts_of_PBEsol's_change_eV": {"initial_state": 1.62, "final_state": 0.14}, "size_check_eV": 0.01}], "near_atoms_angstrom": {"Al81": [-1.6, 1.57, 0.79], "Ga83": [2.18, 0.58, 0.81], "Ga78": [-0.53, -2.2, 0.83], "Al50": [0.05, 0.0, -2.65], "N33": [-0.43, -1.79, -2.45], "N36": [-1.28, 1.3, -2.49], "N96": [-1.28, 1.25, 2.54], "N63": [-3.06, 0.73, 0.08], "N71": [2.18, 2.28, 0.03], "N66": [-0.85, 3.04, 0.04], "N38": [1.87, 0.51, -2.52], "N62": [-2.23, -2.29, 0.06], "N68": [3.12, -0.81, -0.01], "N64": [0.91, -3.11, 0.07], "N98": [1.84, 0.47, 2.64], "Ga110": [0.02, -0.03, 3.26], "N93": [-0.39, -1.85, 2.66], "N5": [0.08, -0.02, -4.59]}, "PBEsol's initial-state changes of the near atoms' lines, with no hole, eV": {"Al81 2p": 1.76, "Ga83 2p": 1.96, "Ga78 2p": 1.92, "Al50 2p": 0.95, "N33 1s": 1.01, "N36 1s": 1.01, "N96 1s": 1.3, "N63 1s": 1.21, "N71 1s": 1.4, "N66 1s": 1.25, "N38 1s": 1.01, "N62 1s": 1.32, "N68 1s": 1.32, "N64 1s": 1.26, "N98 1s": 1.46, "Ga110 2p": 1.21, "N93 1s": 1.39}}, {"charge": "+2", "net_spin_moment_mu_B": 1, "hirshfeld_spins_in_dft's_HSE06": {"Ga78": 0.18, "Al81": 0.15, "Ga83": 0.19}, "Fermi levels at which our DFT code's HSE06 has it lowest of the charges that stayed at the defect, in eV over the valence edge of Al₀.₂₅Ga₀.₇₅N where that layer comes nearest, in a gap of 3.72 eV": [0.88, 0.9], "place": "5.8 Å into the Al₀.₂₅Ga₀.₇₅N from interface 2", "new_bonds_angstrom": {"N5–Al50": 1.96}, "atoms_with_a_hole": [{"atom": "Ga83", "which": "2.1 Å from the defect's centre", "place": "5.8 Å into the Al₀.₂₅Ga₀.₇₅N from interface 1", "bonds_angstrom": {"N98": 1.908, "N68": 1.91, "N71": 1.914}, "bond_angles_degrees": [113, 114, 114], "iao_charge": 0.74, "size_check_eV": 0.03}, {"atom": "Al81", "which": "2.1 Å from the defect's centre", "place": "5.8 Å into the Al₀.₂₅Ga₀.₇₅N from interface 1", "bonds_angstrom": {"N96": 1.832, "N66": 1.847, "N63": 1.854}, "bond_angles_degrees": [113, 115, 118], "iao_charge": 1.02, "size_check_eV": 0.03}, {"atom": "N5", "which": "4.6 Å from the defect's centre", "place": "1.3 Å into the Al₀.₂₅Ga₀.₇₅N from interface 2", "bonds_angstrom": {"Al23": 1.836, "Ga21": 1.897, "Ga18": 1.907, "Al50": 1.963}, "iao_charge": -1.01, "N 1s shift, eV": {"HSE06": 0.38, "r²SCAN": 0.38, "PBEsol": 0.33}, "parts_of_PBEsol's_shift_eV": {"initial_state": 0.11, "final_state": 0.22}, "change_eV": {"HSE06": 1.56, "r²SCAN": 1.52, "PBEsol": 1.43}, "parts_of_PBEsol's_change_eV": {"initial_state": 1.29, "final_state": 0.14}, "size_check_eV": 0.02}], "near_atoms_angstrom": {"Ga83": [1.93, 0.51, 0.74], "Al81": [-1.44, 1.41, 0.73], "Ga78": [-0.46, -1.97, 0.76], "Al50": [0.06, 0.0, -2.61], "N33": [-0.43, -1.8, -2.45], "N36": [-1.29, 1.3, -2.49], "N96": [-1.28, 1.25, 2.55], "N63": [-3.03, 0.72, 0.09], "N66": [-0.84, 3.02, 0.05], "N71": [2.17, 2.27, 0.04], "N38": [1.87, 0.51, -2.52], "N62": [-2.22, -2.28, 0.07], "N68": [3.1, -0.8, 0.0], "N64": [0.9, -3.09, 0.08], "N98": [1.83, 0.47, 2.64], "N93": [-0.39, -1.84, 2.66], "Ga110": [0.02, -0.03, 3.26], "N5": [0.08, -0.03, -4.57]}, "PBEsol's initial-state changes of the near atoms' lines, with no hole, eV": {"Ga83 2p": 1.29, "Al81 2p": 1.37, "Ga78 2p": 1.28, "Al50 2p": 0.72, "N33 1s": 0.68, "N36 1s": 0.7, "N96 1s": 0.83, "N63 1s": 0.82, "N66 1s": 0.84, "N71 1s": 0.89, "N38 1s": 0.69, "N62 1s": 0.86, "N68 1s": 0.84, "N64 1s": 0.81, "N98 1s": 0.89, "N93 1s": 0.86, "Ga110 2p": 0.72}}, {"charge": "+1", "net_spin_moment_mu_B": 0, "Fermi levels at which our DFT code's HSE06 has it lowest of the charges that stayed at the defect, in eV over the valence edge of Al₀.₂₅Ga₀.₇₅N where that layer comes nearest, in a gap of 3.72 eV": [0.91, 3.68], "place": "5.8 Å into the Al₀.₂₅Ga₀.₇₅N from interface 2", "new_bonds_angstrom": {"N5–Al50": 1.99}, "atoms_with_a_hole": [{"atom": "Ga83", "which": "1.9 Å from the defect's centre", "place": "5.8 Å into the Al₀.₂₅Ga₀.₇₅N from interface 1", "bonds_angstrom": {"N98": 1.962, "N68": 1.973, "N71": 1.984}, "bond_angles_degrees": [106, 107, 108], "iao_charge": 0.6, "Ga 2p shift, eV": {"HSE06": 0.32, "r²SCAN": 0.27, "PBEsol": 0.28}, "parts_of_PBEsol's_shift_eV": {"initial_state": 0.63, "final_state": -0.35}, "change_eV": {"HSE06": 0.27, "r²SCAN": 0.22, "PBEsol": 0.22}, "parts_of_PBEsol's_change_eV": {"initial_state": 0.62, "final_state": -0.4}, "size_check_eV": 0.03}, {"atom": "Al81", "which": "2.0 Å from the defect's centre", "place": "5.8 Å into the Al₀.₂₅Ga₀.₇₅N from interface 1", "bonds_angstrom": {"N96": 1.854, "N66": 1.88, "N63": 1.887}, "bond_angles_degrees": [110, 111, 114], "iao_charge": 0.95, "Al 2p shift, eV": {"HSE06": 0.62, "r²SCAN": 0.54, "PBEsol": 0.56}, "parts_of_PBEsol's_shift_eV": {"initial_state": 0.94, "final_state": -0.38}, "change_eV": {"HSE06": 0.64, "r²SCAN": 0.56, "PBEsol": 0.58}, "parts_of_PBEsol's_change_eV": {"initial_state": 0.95, "final_state": -0.37}, "size_check_eV": 0.04}, {"atom": "N5", "which": "4.6 Å from the defect's centre", "place": "1.3 Å into the Al₀.₂₅Ga₀.₇₅N from interface 2", "bonds_angstrom": {"Al23": 1.834, "Ga21": 1.895, "Ga18": 1.905, "Al50": 1.989}, "iao_charge": -1.01, "N 1s shift, eV": {"HSE06": 0.05, "r²SCAN": 0.06, "PBEsol": 0.04}, "parts_of_PBEsol's_shift_eV": {"initial_state": -0.18, "final_state": 0.22}, "change_eV": {"HSE06": 1.23, "r²SCAN": 1.2, "PBEsol": 1.14}, "parts_of_PBEsol's_change_eV": {"initial_state": 0.99, "final_state": 0.15}, "size_check_eV": 0.03}], "near_atoms_angstrom": {"Ga83": [1.69, 0.43, 0.68], "Ga78": [-0.39, -1.73, 0.7], "Al81": [-1.33, 1.3, 0.71], "Al50": [0.06, -0.01, -2.57], "N33": [-0.43, -1.81, -2.46], "N36": [-1.29, 1.3, -2.49], "N63": [-3.01, 0.72, 0.1], "N66": [-0.84, 3.0, 0.06], "N71": [2.16, 2.25, 0.05], "N96": [-1.28, 1.25, 2.56], "N62": [-2.19, -2.26, 0.08], "N38": [1.88, 0.51, -2.52], "N68": [3.08, -0.8, 0.01], "N64": [0.89, -3.07, 0.09], "N98": [1.82, 0.47, 2.64], "N93": [-0.39, -1.83, 2.66], "Ga110": [0.02, -0.03, 3.28], "N5": [0.09, -0.03, -4.56]}, "PBEsol's initial-state changes of the near atoms' lines, with no hole, eV": {"Ga83 2p": 0.62, "Ga78 2p": 0.63, "Al81 2p": 0.95, "Al50 2p": 0.48, "N33 1s": 0.36, "N36 1s": 0.41, "N63 1s": 0.44, "N66 1s": 0.44, "N71 1s": 0.35, "N96 1s": 0.36, "N62 1s": 0.36, "N38 1s": 0.37, "N68 1s": 0.3, "N64 1s": 0.31, "N98 1s": 0.25, "N93 1s": 0.26, "Ga110 2p": 0.23}}, {"charge": "0", "net_spin_moment_mu_B": 1, "hirshfeld_spins_in_dft's_HSE06": {"Ga78": 0.22, "Al81": 0.1, "Ga83": 0.19}, "Fermi levels at which our DFT code's HSE06 has it lowest of the charges that stayed at the defect, in eV over the valence edge of Al₀.₂₅Ga₀.₇₅N where that layer comes nearest, in a gap of 3.72 eV": [3.69, 3.72], "place": "5.8 Å into the Al₀.₂₅Ga₀.₇₅N from interface 2", "new_bonds_angstrom": {"N5–Al50": 2.02}, "atoms_with_a_hole": [{"atom": "Ga83", "which": "1.8 Å from the defect's centre", "place": "5.8 Å into the Al₀.₂₅Ga₀.₇₅N from interface 1", "bonds_angstrom": {"N71": 2.006, "N98": 2.011, "N68": 2.027}, "bond_angles_degrees": [103, 106, 108], "iao_charge": 0.48, "Ga 2p shift, eV": {"HSE06": -0.71, "r²SCAN": -0.71, "PBEsol": -0.61}, "parts_of_PBEsol's_shift_eV": {"initial_state": -0.07, "final_state": -0.54}, "change_eV": {"HSE06": -0.76, "r²SCAN": -0.76, "PBEsol": -0.67}, "parts_of_PBEsol's_change_eV": {"initial_state": -0.08, "final_state": -0.59}, "size_check_eV": 0.03}, {"atom": "Al81", "which": "1.8 Å from the defect's centre", "place": "5.8 Å into the Al₀.₂₅Ga₀.₇₅N from interface 1", "bonds_angstrom": {"N96": 1.89, "N66": 1.947, "N63": 1.951}, "bond_angles_degrees": [105, 107, 107], "iao_charge": 0.83, "Al 2p shift, eV": {"HSE06": -0.04, "r²SCAN": -0.08, "PBEsol": 0.0}, "parts_of_PBEsol's_shift_eV": {"initial_state": 0.48, "final_state": -0.48}, "change_eV": {"HSE06": -0.02, "r²SCAN": -0.06, "PBEsol": 0.02}, "parts_of_PBEsol's_change_eV": {"initial_state": 0.5, "final_state": -0.48}, "size_check_eV": 0.05}, {"atom": "N5", "which": "4.6 Å from the defect's centre", "place": "1.3 Å into the Al₀.₂₅Ga₀.₇₅N from interface 2", "bonds_angstrom": {"Al23": 1.832, "Ga21": 1.895, "Ga18": 1.903, "Al50": 2.015}, "iao_charge": -1.01, "N 1s shift, eV": {"HSE06": -0.29, "r²SCAN": -0.27, "PBEsol": -0.29}, "parts_of_PBEsol's_shift_eV": {"initial_state": -0.48, "final_state": 0.19}, "change_eV": {"HSE06": 0.89, "r²SCAN": 0.86, "PBEsol": 0.81}, "parts_of_PBEsol's_change_eV": {"initial_state": 0.69, "final_state": 0.12}, "size_check_eV": 0.04}], "near_atoms_angstrom": {"Al81": [-1.19, 1.17, 0.67], "Ga83": [1.63, 0.54, 0.65], "Ga78": [-0.5, -1.67, 0.69], "Al50": [0.06, 0.0, -2.54], "N63": [-3.0, 0.71, 0.1], "N33": [-0.44, -1.81, -2.46], "N66": [-0.83, 2.98, 0.06], "N36": [-1.29, 1.31, -2.5], "N96": [-1.26, 1.24, 2.55], "N68": [3.06, -0.76, 0.02], "N64": [0.85, -3.04, 0.1], "N38": [1.88, 0.53, -2.52], "N71": [2.24, 2.35, 0.04], "N98": [1.83, 0.48, 2.65], "Ga110": [0.03, -0.04, 3.26], "N62": [-2.29, -2.35, 0.07], "N93": [-0.4, -1.85, 2.68], "N5": [0.09, -0.03, -4.56]}, "PBEsol's initial-state changes of the near atoms' lines, with no hole, eV": {"Al81 2p": 0.5, "Ga83 2p": -0.08, "Ga78 2p": -0.11, "Al50 2p": 0.27, "N63 1s": 0.01, "N33 1s": 0.07, "N66 1s": -0.01, "N36 1s": 0.1, "N96 1s": -0.05, "N68 1s": -0.09, "N64 1s": -0.07, "N38 1s": 0.06, "N71 1s": -0.27, "N98 1s": -0.21, "Ga110 2p": -0.15, "N62 1s": -0.25, "N93 1s": -0.23}}], "agreement_of_the_functionals_on_the_changes": {"margin": 0.1, "all methods": {"on_each_atom's_sign": {"agree": 7, "disagree": 0, "too_close_to_tell": 1}, "on_each_pair's_order": {"agree": 28, "disagree": 0}}, "r²SCAN against HSE06": {"on_each_atom's_sign": {"agree": 7, "disagree": 0, "too_close_to_tell": 1}, "on_each_pair's_order": {"agree": 28, "disagree": 0}, "mean_difference": -0.0425, "mean_absolute_difference_as_percent_of_the_mean_size": 4.7, "mean_absolute_difference_in_changes_between_atoms_as_percent_of_their_mean_size": 2.8}, "PBEsol against HSE06": {"on_each_atom's_sign": {"agree": 7, "disagree": 0, "too_close_to_tell": 1}, "on_each_pair's_order": {"agree": 28, "disagree": 0}, "mean_difference": -0.055, "mean_absolute_difference_as_percent_of_the_mean_size": 9.6, "mean_absolute_difference_in_changes_between_atoms_as_percent_of_their_mean_size": 9.2}}, "median minutes for one hole on 32 CPUs, with each functional starting from the last one's orbitals": {"PBEsol": 6.2, "r²SCAN": 6.0, "HSE06": 46.4}, "run_times": ["single points of the ground state in VASP, in PBEsol, then r²SCAN, then HSE06, 5 runs (291 to 292 atoms): 3,664 to 10,044 s each on 32 vCPUs (AMD EPYC).", "single points with a core hole in VASP, in PBEsol, then r²SCAN, then HSE06, 19 runs (291 to 292 atoms): 2,336 to 12,066 s each on 32 vCPUs (AMD EPYC, Intel Xeon).", "single points with a core hole in VASP, in PBEsol, then r²SCAN, 4 runs (291 atoms): 1,228 to 5,084 s each on 32 vCPUs (AMD EPYC, Intel Xeon)."]}